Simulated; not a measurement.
{"formula": "La4CuMn3O12", "space_group": "P-1", "property": "relaxed structure and formation energy", "method": {"name": "r²SCAN+U (U = 1.7 eV on Mn)", "program": "dft", "known_error": "On oxides and halides with a U in our tests, it missed measured formation enthalpies by 0.03 eV per atom and volumes by 1% on average. Its competing phases and elements may have used any of our builds. Put on one zero, their energies agreed within 0.13 meV per atom in nine of ten, but about one magnetic run in fifty ended in another state."}, "notes": ["A learned potential took the relaxation's first steps, and DFT finished it. No distortion of lower symmetry was looked for, except any that an order of spins or orbitals brings, so the crystal may be unstable against one.", "The hull is built from a list of measured and predicted phases of these elements, in the same method. Most of those were relaxed by a learned potential and then loosely by DFT, which in a few left the potential's cell as it was.", "The energies of the metals with a U, and of O₂, F₂ and Cl₂, each have a shift that is fitted to measured formation enthalpies.", "The states at the Fermi level are averaged over about 0.1 eV.", "A label such as La1 counts that element's sites, in the structure's order.", "The formation energy is relative to double hcp La, fcc Cu, Mn's fitted energy and O₂'s fitted energy.", "Our list of phases has no other structure of this formula, so none was compared.", "r²SCAN binds monovalent Cu in oxides too weakly against divalent Cu and the metal, by about 0.1 eV for each Cu atom in our test against measurement. So it makes Cu₂O unstable against CuO and Cu, though the real one is stable.", "r²SCAN+U can choose the wrong magnetic order, or give one to a crystal that really has none."], "caution": "Some of these results are doubtful; see the notes after them.", "structure": {"cell": {"a": 5.535, "b": 5.515, "c": 7.797, "alpha": 90.11, "beta": 89.98, "gamma": 90.09}, "sites": [["La", "2i", 0.0073, 0.4722, 0.2451], ["La", "2i", 0.4962, 0.9766, 0.2455], ["Cu", "1a", 0, 0, 0], ["Mn", "1b", 0, 0, 0.5], ["Mn", "1e", 0.5, 0.5, 0], ["Mn", "1h", 0.5, 0.5, 0.5], ["O", "2i", 0.0697, 0.9879, 0.7412], ["O", "2i", 0.2296, 0.7134, 0.0358], ["O", "2i", 0.2266, 0.7261, 0.4606], ["O", "2i", 0.2726, 0.2254, 0.4622], ["O", "2i", 0.2872, 0.2269, 0.0347], ["O", "2i", 0.4315, 0.4924, 0.7495]], "relaxed_in": "r²SCAN+U (U = 1.7 eV on Mn)", "before_relaxation": {"source": "a guess, made by putting other elements into another crystal's structure, and relaxing or resizing it with learned potentials", "space_group": "P-1", "cell": {"a": 5.489, "b": 5.522, "c": 7.789, "alpha": 90.17, "beta": 90.21, "gamma": 90.47}, "sites": [["La", "2i", 0.0073, 0.4669, 0.2448], ["La", "2i", 0.4958, 0.9721, 0.2456], ["Cu", "1a", 0, 0, 0], ["Mn", "1b", 0, 0, 0.5], ["Mn", "1e", 0.5, 0.5, 0], ["Mn", "1h", 0.5, 0.5, 0.5], ["O", "2i", 0.0664, 0.9877, 0.739], ["O", "2i", 0.2252, 0.7024, 0.0343], ["O", "2i", 0.2257, 0.7252, 0.4619], ["O", "2i", 0.2753, 0.2248, 0.4639], ["O", "2i", 0.2963, 0.2207, 0.0326], ["O", "2i", 0.4332, 0.4918, 0.7516]]}}, "values": {"formation_energy_eV_per_atom": -2.869, "energy_above_hull_meV_per_atom": 0, "band_gap_eV": 0.0, "states_at_fermi_level_per_eV_per_atom": 0.11, "unenhanced_sommerfeld_coefficient_mJ_per_K2_per_mol_of_atoms": 0.26, "density_g_per_cm3": 6.81, "volume_Å3_per_atom": 11.9, "magnetic_order": "ferrimagnetic", "kind_of_order_is_decided_in_this_method": false, "net_moment_μB_per_formula_unit": 10.0, "dimensions_of_bonding": 3, "is_polar": false, "nearest_neighbours_Å": {"Mn–O": 1.92, "Cu–O": 2.04, "La–O": 2.41}, "neighbours": {"La1 and La2": "9 O at 2.41 to 3.01 Å [more O from 3.11 Å]", "Cu": "6 O (2 at 2.04, 2 at 2.05 and 2 at 2.06 Å) [CuO₆ octahedron]", "Mn1 and Mn2": "6 O at 1.92 to 1.99 Å [MnO₆ octahedron]", "Mn3": "6 O (2 at 1.98 and 4 at 1.99 Å) [MnO₆ octahedron]", "O1": "1 Mn at 1.92 Å, 1 Cu at 2.06 Å (Mn–O–Cu 157°) and 3 La (1 at 2.41, 1 at 2.57 and 1 at 3.01 Å)", "O2 and O5": "1 Mn at 1.93 Å, 1 Cu at 2.04 to 2.05 Å (Mn–O–Cu 159°) and 3 La at 2.44 to 2.75 Å", "O3 and O4": "2 Mn at 1.98 to 1.99 Å (159 to 160° apart) and 3 La at 2.50 to 2.85 Å", "O6": "2 Mn at 1.98 and 1.99 Å (158° apart) and 3 La (1 at 2.44, 1 at 2.62 and 1 at 2.96 Å)"}, "shortest_distances_of_other_pairs_Å": {"La–Cu": 3.23, "La–Mn": 3.25, "La–La": 3.84, "Cu–Mn": 3.9, "Mn–Mn": 3.9}, "lowest_mixture_of_other_formulas": [{"formula": "LaMnO3", "space_group": "Pnma", "share_of_atoms": 0.5, "formation_energy_eV_per_atom": -3.01, "structure_is_from": "the Materials Project"}, {"formula": "La2CuMnO6", "space_group": "P2_1/c", "share_of_atoms": 0.5, "formation_energy_eV_per_atom": -2.711, "structure_is_from": "our own calculations"}], "energy_above_that_mixture_meV_per_atom": -8}, "notes_on_the_results": {"notes": ["Through its 9 O, La1 shares faces with 1 Cu and 1 Mn, edges with 6 La, 1 Cu and 5 Mn, and corners with 6 La. Through its 9 O, La2 shares faces with 2 Mn, edges with 6 La, 2 Cu and 4 Mn, and corners with 6 La. Through its 6 O, Cu shares faces with 2 La, edges with 6 La, and corners with 6 Mn. Through its 6 O, Mn1 shares faces with 2 La, edges with 6 La, and corners with 2 Cu and 4 Mn (Mn–O–Mn 159 to 160°). Through its 6 O, Mn2 shares faces with 2 La, edges with 6 La, and corners with 4 Cu and 2 Mn (Mn–O–Mn 158°). Through its 6 O, Mn3 shares faces with 2 La, edges with 6 La, and corners with 6 Mn (Mn–O–Mn 158 to 160°).", "The relaxed crystal is itself among the listed phases, one built by analogy with a form of La₄NiMn₃O₁₂.", "Against the structure on which the magnetic orders were first compared, the lowest one's relaxation strains the crystal by up to 2.8% and shifts atoms by up to 0.13 Å.", "Occupations of the d shells' natural orbitals, out of 1 for each spin, with U = 1.7 eV on Mn: Mn1, majority 1.00, 0.99 × 2, 0.71, 0.62 and minority 0.25, 0.20, 0.09 × 2, 0.08; Mn2, majority 0.99 × 3, 0.68, 0.59 and minority 0.28, 0.23, 0.10 × 2, 0.09; Mn3, majority 1.00, 0.99 × 2, 0.74, 0.72 and minority 0.19 × 2, 0.08 × 2, 0.07.", "The electrons with a U may settle in several states, and this is the lowest that a search found in this cell.", "The crystal comes out as a metal with its U, which suits insulators: a U favours moments, and an order of charges or orbitals that would open a gap can be missed."]}, "run_times": {"relaxation_and_ground_state": ["The learned potential PET-OMat, first guess at the structure, which DFT may not use (20 atoms): 9 s on 4 vCPUs (AMD EPYC).", "r²SCAN+U single point, 45 runs (spin-polarised): from 10 s (20 atoms, 36 k-points) to 68 s (20 atoms, 378 k-points) on 16 vCPUs (AMD EPYC), summing to 24 min.", "r²SCAN+U single point, 6 runs (20 atoms, 24 k-points, spin-polarised, light settings): 16 to 24 s each on 4 vCPUs (AMD EPYC), summing to 1.9 min.", "r²SCAN+U search for the lowest filling of the orbitals, 2 runs (20 atoms, 12 k-points, spin-polarised, light settings): 19 to 91 s each on 4 vCPUs (AMD EPYC).", "r²SCAN+U relaxation, 3 runs (spin-polarised, 9 steps): from 93 s (20 atoms, 168 k-points) to 3.1 min (40 atoms, 45 k-points) on 16 vCPUs (AMD EPYC), summing to 6.2 min.", "r²SCAN+U single point with band energies, 3 runs (20 atoms, 378 k-points, spin-polarised): from 51 s (bands at 58 k-points) to 1.7 min (bands at 454 k-points) on 16 vCPUs (AMD EPYC), summing to 3.4 min.", "Together these used 9.3 vCPU-hours."]}}